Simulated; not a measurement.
{"material": "W(110) on B-ended Ta₂B(001) (CuAl₂ structure)", "family": "metal films on borides", "design": {"metal": "W(110)", "substrate": "Ta2B(001):B"}, "interface": "W(110) on B-ended Ta₂B(001) (CuAl₂ structure)", "metal_structure": "bcc", "model": "A clean film on a clean face, at 0 K. It is strained to a common cell with at least six of its atoms to a layer, and never to a smaller one or a multiple of that, even where the two lattices match, so it usually meets the face at many different sites. The work of adhesion is the work to part them, or twice the metal's surface energy if that is less. The contact angle follows from it by the Young–Dupré equation.", "method": "r²SCAN+rVV10 with PAW at 450 eV, in the DFT code. The learned potential PET-MAD searched for the face's reconstruction and the film's placing, and DFT relaxed the lowest that it found, with the ceramic's lower half held and the film's outer layers rigid. There is no dipole correction. Each material's crystal and surface energy, and an insulator's band edges, were calculated once beforehand, and aren't among this design's timed runs.", "check_against_measurements": {"summary": "The work of adhesion was compared with published wetting, mostly read at second hand (Samsonov 1973, Passerone 2006 and 2007, and others). Nearly all is of liquid drops, whose works were divided by 0.78, the median ratio of the liquids' measured tensions to the calculated surface energies. On 18 pairs, changes were 1.21 J/m² off, against 1.36 for predicting none. All 18 were calculated to wet fully, though 13 were measured at over 90°, perhaps on oxidised faces. Each value is then twice the metal's surface energy, whatever the substrate. With one disputed pair, Cu on TiB₂, the method is no better than predicting no change. The height is unchecked. Those pairs are all on TiB₂, ZrB₂ and HfB₂, so the other borides are unchecked, as are films of Sb, Bi and compounds.", "properties": {"work of adhesion": {"bar": "missed, with an error in a change of 1.21 J/m² where at most 0.45 was allowed, and 55% of signs right where 80% were needed", "least_change_taken_as_resolved": "1.3 J/m²"}}}, "warnings": ["This face's ending names its highest atoms, or an ionic crystal's highest cation, which needn't make up its whole outer plane."], "work_of_adhesion_J_per_m2": 6.11, "work_to_part_J_per_m2": 6.11, "work_to_part_before_sides_relax_J_per_m2": 6.61, "work_to_part_by_PET_MAD_J_per_m2": 5.46, "given_back_as_sides_relax_J_per_m2": {"film": 0.16, "ceramic": 0.34}, "contact_angle_degrees": 56, "metal_surface_energy_J_per_m2": 3.91, "ceramic_surface_energy_mean_of_both_faces_J_per_m2": 3.34, "first_layer_above_highest_ceramic_atom_angstrom": 1.38, "first_layer_to_nearest_ceramic_atom": {"W–Ta": {"least_angstrom": 2.74, "mean_angstrom": 2.86, "film_atoms": 9, "film_atoms_near_the_least": 8, "near_means_within_angstrom": 0.35}, "W–B": {"least_angstrom": 2.06, "mean_angstrom": 2.29, "film_atoms": 9, "film_atoms_near_the_least": 7, "near_means_within_angstrom": 0.35}}, "in_the_top_angstrom_of_a_cell_of_the_bare_face": "2 B and 4 Ta", "area_angstrom2": 66.7, "film_principal_strains": [0.0548, -0.0056], "angle_as_laid_between_film_shortest_in_plane_bond_and_face_shortest_repeat_degrees": 26.6, "k_mesh": [3, 3, 1], "crystals": ["Ta₂B is indexed in I4/mcm, with a = 5.775 Å, c = 4.853 Å, as DFT relaxed it. It started from the Crystallography Open Database's entry 1511330, which PET-MAD relaxed first."], "structure_relaxed_by_PET_MAD": {"cell_angstrom": [[5.775, 5.775, 0.0], [-5.775, 5.775, 0.0], [0.0, 0.0, 27.434]], "elements": ["Ta", "Ta", "Ta", "Ta", "Ta", "Ta", "Ta", "Ta", "B", "B", "B", "B", "Ta", "Ta", "Ta", "Ta", "Ta", "Ta", "Ta", "Ta", "B", "B", "B", "B", "Ta", "Ta", "Ta", "Ta", "Ta", "Ta", "Ta", "Ta", "B", "B", "B", "B", "Ta", "Ta", "Ta", "Ta", "Ta", "Ta", "Ta", "Ta", "B", "B", "B", "B", "W", "W", "W", "W", "W", "W", "W", "W", "W", "W", "W", "W", "W", "W", "W", "W", "W", "W", "W", "W", "W", "W", "W", "W", "W", "W", "W", "W", "W", "W", "W", "W", "W", "W", "W", "W"], "positions_angstrom": [[-0.946, 7.709, 5.5], [-0.946, 1.934, 5.5], [0.947, 3.842, 5.5], [0.947, 9.617, 5.5], [-3.841, 6.723, 5.5], [1.934, 6.723, 5.5], [3.841, 4.83, 5.501], [-1.934, 4.83, 5.501], [2.888, 2.888, 6.632], [-2.887, 2.888, 6.632], [0.0, 0.001, 6.638], [0.0, 5.776, 6.638], [1.92, 4.808, 7.89], [-3.855, 4.808, 7.89], [-0.968, 9.631, 7.889], [-0.968, 3.856, 7.889], [-1.92, 6.743, 7.889], [3.855, 6.743, 7.889], [0.968, 1.92, 7.89], [0.968, 7.696, 7.89], [0.0, 0.0, 9.082], [-0.0, 5.775, 9.082], [2.888, 2.888, 9.082], [-2.888, 2.888, 9.082], [-0.945, 7.668, 10.348], [-0.971, 1.933, 10.334], [0.946, 3.884, 10.345], [0.968, 9.62, 10.336], [-3.862, 6.727, 10.33], [1.922, 6.751, 10.355], [3.861, 4.826, 10.333], [-1.926, 4.802, 10.353], [-2.885, 8.662, 11.514], [2.886, 8.662, 11.705], [0.001, 0.001, 11.519], [-0.003, 5.775, 11.702], [1.977, 4.861, 12.846], [-3.931, 4.791, 12.793], [-0.976, 9.653, 12.812], [-0.937, 3.84, 12.779], [-1.982, 6.7, 12.848], [3.935, 6.765, 12.794], [0.985, 1.9, 12.805], [0.943, 7.697, 12.8], [0.005, 0.004, 13.924], [-0.017, 5.767, 13.543], [2.89, 2.896, 13.184], [2.892, 8.667, 13.56], [1.723, 11.929, 15.33], [0.385, 9.431, 15.245], [4.948, 12.652, 15.338], [-0.367, 13.701, 15.24], [-1.707, 11.201, 15.334], [2.892, 14.454, 15.226], [3.522, 10.007, 15.282], [-3.496, 13.134, 15.297], [0.846, 16.276, 15.336], [3.253, 12.237, 17.522], [1.951, 9.655, 17.476], [0.663, 7.09, 17.509], [1.271, 14.109, 17.503], [0.009, 11.568, 17.529], [-1.257, 9.027, 17.505], [-0.646, 16.048, 17.505], [-1.932, 13.484, 17.476], [-3.237, 10.899, 17.526], [1.611, 11.89, 19.698], [0.328, 9.324, 19.698], [4.82, 12.532, 19.698], [-0.314, 13.815, 19.698], [-1.597, 11.249, 19.698], [2.895, 14.457, 19.698], [3.536, 9.965, 19.698], [-3.522, 13.174, 19.698], [0.97, 16.382, 19.698], [3.216, 12.211, 21.934], [1.932, 9.644, 21.934], [0.649, 7.078, 21.934], [1.29, 14.136, 21.934], [0.007, 11.57, 21.934], [-1.276, 9.003, 21.934], [-0.635, 16.061, 21.934], [-1.918, 13.495, 21.934], [-3.201, 10.928, 21.934]]}, "structure_relaxed_by_DFT": {"cell_angstrom": [[5.775, 5.775, 0.0], [-5.775, 5.775, 0.0], [0.0, 0.0, 27.434]], "elements": ["Ta", "Ta", "Ta", "Ta", "Ta", "Ta", "Ta", "Ta", "B", "B", "B", "B", "Ta", "Ta", "Ta", "Ta", "Ta", "Ta", "Ta", "Ta", "B", "B", "B", "B", "Ta", "Ta", "Ta", "Ta", "Ta", "Ta", "Ta", "Ta", "B", "B", "B", "B", "Ta", "Ta", "Ta", "Ta", "Ta", "Ta", "Ta", "Ta", "B", "B", "B", "B", "W", "W", "W", "W", "W", "W", "W", "W", "W", "W", "W", "W", "W", "W", "W", "W", "W", "W", "W", "W", "W", "W", "W", "W", "W", "W", "W", "W", "W", "W", "W", "W", "W", "W", "W", "W"], "positions_angstrom": [[-0.946, 7.709, 5.5], [-0.946, 1.934, 5.5], [0.947, 3.842, 5.5], [0.947, 9.617, 5.5], [-3.841, 6.723, 5.5], [1.934, 6.723, 5.5], [3.841, 4.83, 5.501], [-1.934, 4.83, 5.501], [2.888, 2.888, 6.632], [-2.887, 2.888, 6.632], [0.0, 0.001, 6.638], [0.0, 5.776, 6.638], [1.92, 4.808, 7.89], [-3.855, 4.808, 7.89], [-0.968, 9.631, 7.889], [-0.968, 3.856, 7.889], [-1.92, 6.743, 7.889], [3.855, 6.743, 7.889], [0.968, 1.92, 7.89], [0.968, 7.696, 7.89], [0.0, 0.0, 9.082], [0.0, 5.775, 9.082], [2.888, 2.888, 9.082], [-2.888, 2.888, 9.082], [-0.937, 7.679, 10.312], [-0.97, 1.927, 10.313], [0.937, 3.873, 10.31], [0.97, 9.624, 10.314], [-3.862, 6.722, 10.305], [1.932, 6.747, 10.324], [3.863, 4.829, 10.306], [-1.933, 4.804, 10.324], [-2.886, 8.663, 11.44], [2.887, 8.663, 11.667], [0.001, 0.001, 11.488], [-0.002, 5.778, 11.649], [1.974, 4.86, 12.801], [-3.93, 4.784, 12.772], [-0.97, 9.653, 12.776], [-0.933, 3.854, 12.75], [-1.976, 6.696, 12.803], [3.932, 6.767, 12.77], [0.976, 1.899, 12.769], [0.938, 7.691, 12.765], [0.003, 0.006, 13.885], [-0.012, 5.772, 13.507], [2.888, 2.892, 13.13], [2.895, 8.665, 13.534], [1.708, 11.935, 15.302], [0.371, 9.433, 15.227], [4.928, 12.63, 15.299], [-0.366, 13.696, 15.22], [-1.7, 11.192, 15.304], [2.888, 14.453, 15.185], [3.517, 9.979, 15.258], [-3.503, 13.156, 15.268], [0.86, 16.293, 15.299], [3.243, 12.24, 17.469], [1.944, 9.654, 17.436], [0.659, 7.087, 17.46], [1.266, 14.117, 17.451], [0.006, 11.569, 17.485], [-1.255, 9.019, 17.453], [-0.648, 16.05, 17.456], [-1.931, 13.482, 17.436], [-3.232, 10.895, 17.471], [1.61, 11.889, 19.645], [0.327, 9.322, 19.645], [4.819, 12.531, 19.645], [-0.315, 13.814, 19.645], [-1.598, 11.248, 19.645], [2.894, 14.456, 19.645], [3.536, 9.964, 19.645], [-3.523, 13.173, 19.645], [0.969, 16.381, 19.645], [3.215, 12.21, 21.881], [1.931, 9.643, 21.881], [0.648, 7.077, 21.881], [1.29, 14.135, 21.881], [0.006, 11.568, 21.881], [-1.277, 9.002, 21.881], [-0.635, 16.06, 21.881], [-1.919, 13.494, 21.881], [-3.202, 10.927, 21.881]]}, "notes_on_the_results": {"warnings": ["The ceramic's top, from which the height is taken, is at its highest B, and 0.49 Å above the bare face's. Of the atoms in its outer 1 Å, 3 of 4 B have risen by 0.12 to 0.50 Å and 1 of 4 B has sunk by 0.26 Å. The rest have kept their heights within 0.1 Å."]}, "run_times": ["search of a film's placings with PET-MAD (84 atoms): 41 s on 16 vCPUs (Intel Xeon).", "r²SCAN+rVV10 relaxation of a slab, 5 runs (36 to 84 atoms): 18 to 210 s each on 16 vCPUs (AMD EPYC, Intel Xeon)."]}